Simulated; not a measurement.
{"material": "amorphous SiO₂/largely crystalline HfO₂ with an oxide layer of 75% Ac and 25% Y", "family": "dipole layers between amorphous silica and largely crystalline hafnia", "design": {"dopant": "Y", "codopant": "Ac", "share": 75}, "added_cations_1e14_per_cm2": {"Ac": 5.44, "Y": 1.81}, "method": "Learned potentials made this structure. NEP89 quenched the two films, and PET-MAD relaxed them, and then, with every mass set to 25 u, melted the middle of the stack at 5000 K, held it at 3200 K for 4.5 ps, cooled it to 1400 K in 9 ps and then to 100 K, and relaxed it. r²SCAN at 500 eV (PAW, Γ point, dipole correction) then relaxed it for up to 12 steps, towards 0.12 eV/Å. Atoms tagged 0 stayed where the potentials put them, and those tagged 2 moved as one body. The undoped stacks' and crystalline oxides' values were calculated beforehand in the DFT code, with the same PAW files. A threshold shift is the vacuum step of a blank, which is the same stack with a layer of HfO₂, less this stack's.", "check_against_measurements": "This method missed its check: for six elements, differences between mean shifts were 0.32 V off, where 0.25 was allowed and predicting no change gives 0.44. That supports a large change's direction, and not its size. The other quantities are unchecked. No measured shift was compared for Ac. Measured with Y alone, in other stacks: −0.14 V for 0.1 nm of its oxide, and −0.22 V for 0.7 nm (Zheng et al., IEEE Transactions on Electron Devices, 2022).", "limits": "There is no silicon channel, gate metal or fixed charge, and the layer was put at the interface by hand. The potentials have no explicit long-range electrostatics. PET-MAD's energies favour large dipoles more than r²SCAN's do, so it probably exaggerates differences between layers. The slab's free faces can set its gap. The melt's height is fixed by an assumed volume for each oxide, which the added thickness mostly repeats.", "note": "This is one small glass. Its step scatters from glass to glass by 0.6 to 1.2 V, depending on the layer, so only the mean of many is a prediction. A state's shares are as the DFT code divides it among the atoms, and another division would give other shares.", "zero_of_the_shifts": "The blank only adds HfO₂ to HfO₂, which should shift nothing, yet its vacuum step lies 0.26 ± 0.05 V from that of the stack with no layer, for an unknown cause. So the zero of these shifts is unsure by about that much, and those from the blank were mostly more negative than the measured ones.", "threshold_shift_of_all_cells_V": {"mean": -0.555, "standard_error": 0.07, "cells": 128, "mean_from_the_stack_with_no_layer": -0.291}, "r2SCAN": {"vacuum_step_hafnia_less_silica_eV": -0.64, "slab_gap_eV": 4.037, "highest_filled_state_shares": {"O": 0.95, "Si": 0.01, "Hf": 0.03, "Y": 0.0, "Ac": 0.0}, "lowest_empty_state_shares": {"O": 0.56, "Si": 0.05, "Hf": 0.24, "Y": 0.03, "Ac": 0.12}, "threshold_shift_V": -0.376, "largest_force_left_eV_per_angstrom": 0.108, "dopants": {"Ac": {"effective_coordination_number": 5.44, "oxygen_bond_angstrom": 2.547, "share_of_its_oxygens_on_Si": 0.42, "share_of_its_oxygens_on_Hf": 0.5}, "Y": {"effective_coordination_number": 5.23, "oxygen_bond_angstrom": 2.223, "share_of_its_oxygens_on_Si": 0.27, "share_of_its_oxygens_on_Hf": 0.55}}, "Si_O_Si_bridges": 44, "oxygens_on_one_Si": 8, "O_O_bonds": 0}, "structure_from_the_learned_potentials": {"cell_angstrom": [10.5, 10.5, 30.0], "elements": "O Si O O O Si Si Si Si O O Si O O O O Si O O O O O O Si O Si O O O O O Si O O O O Si O O Si O O Si O Si Si O O O Si Si Si Si O Si Si O Si O O O Si Si O O O O O O O O O O Hf O O O Hf Hf Hf O O O Hf O O O O Hf Hf Hf Hf O Hf Hf O O O O O Hf Hf O O O Hf Hf Hf O O O O O O O Hf O O O O O O O Hf O O Hf Hf Hf O O Hf O O O O Hf O O O O O O Hf Y Y O Ac O Ac O Ac O O O Ac O Ac O O O O O Ac", "tags": "10011101111111000001100011010111011110101011100001010001110100000111000122221112212121111111212211222121222122221112111221121212211122112211221211111111111111111111", "positions_angstrom": [[5.786, 9.114, 12.583], [4.524, 10.298, 5.942], [1.972, 4.996, 6.488], [3.122, 0.162, 9.729], [2.249, 2.761, 10.01], [4.514, 2.72, 12.378], [3.104, 3.962, 7.058], [8.083, 5.425, 14.082], [6.257, 9.27, 11.067], [0.979, 8.484, 10.338], [8.122, 6.523, 12.821], [0.969, 8.564, 11.971], [3.394, 1.496, 11.98], [7.484, 2.843, 10.382], [4.598, 0.019, 7.58], [3.506, 0.895, 5.278], [0.924, 6.164, 6.953], [7.426, 4.479, 6.335], [9.435, 8.549, 8.652], [6.698, 4.668, 14.285], [7.445, 8.175, 10.859], [1.912, 10.171, 6.883], [0.801, 6.593, 8.522], [9.848, 1.529, 6.286], [0.987, 7.022, 12.474], [8.068, 6.717, 11.192], [3.828, 8.836, 5.718], [6.692, 0.304, 10.762], [4.62, 3.964, 6.391], [4.013, 3.244, 13.795], [2.478, 5.363, 10.949], [10.441, 7.57, 9.47], [3.237, 8.404, 8.236], [6.066, 2.149, 12.477], [3.336, 6.294, 13.411], [1.319, 4.477, 13.066], [2.418, 1.284, 10.651], [7.57, 10.186, 7.535], [8.706, 1.271, 12.172], [2.565, 8.672, 6.762], [10.065, 9.471, 12.232], [9.697, 3.078, 6.692], [7.231, 1.665, 11.45], [2.157, 9.342, 12.71], [2.088, 5.803, 12.488], [2.15, 1.126, 6.161], [9.974, 0.565, 7.599], [9.91, 5.659, 6.569], [6.497, 2.114, 6.922], [3.142, 4.139, 10.1], [7.138, 0.727, 6.351], [9.839, 0.355, 11.357], [8.919, 4.444, 7.041], [8.658, 4.427, 8.659], [4.135, 9.626, 8.864], [7.337, 4.242, 9.576], [5.171, 8.973, 9.893], [0.334, 4.384, 14.357], [6.092, 4.233, 8.537], [0.88, 0.97, 11.257], [2.488, 2.455, 7.057], [8.942, 10.105, 8.417], [6.124, 3.7, 6.994], [1.508, 7.546, 6.279], [8.492, 1.073, 5.506], [7.197, 5.485, 10.604], [9.138, 0.208, 9.921], [9.529, 6.701, 10.504], [3.309, 4.565, 8.523], [6.03, 0.002, 5.406], [0.724, 1.404, 5.429], [4.438, 3.689, 11.033], [3.58, 2.8, 22.904], [5.33, 3.917, 23.185], [0.083, 5.327, 22.703], [5.323, 5.288, 24.654], [9.236, 4.254, 13.879], [7.251, 0.222, 20.519], [6.893, 5.373, 20.603], [7.082, 1.334, 24.294], [7.08, 0.077, 22.712], [0.083, 3.72, 19.422], [1.829, 0.038, 24.666], [5.311, 3.02, 18.877], [7.077, 8.051, 22.895], [5.108, 6.515, 20.664], [9.125, 8.162, 17.075], [3.622, 4.159, 18.906], [9.948, 6.054, 16.926], [3.378, 10.489, 20.438], [0.262, 5.316, 20.547], [0.377, 10.103, 16.993], [3.568, 5.328, 22.703], [8.723, 2.996, 19.067], [8.833, 3.916, 23.188], [8.826, 5.291, 24.655], [1.749, 9.45, 21.134], [4.328, 1.29, 19.182], [8.835, 0.038, 24.664], [5.33, 0.039, 24.668], [5.327, 9.169, 23.195], [3.536, 5.226, 20.605], [3.577, 0.076, 22.711], [9.998, 6.606, 19.124], [0.082, 2.801, 22.906], [3.573, 6.579, 24.288], [1.83, 3.918, 23.191], [0.193, 0.275, 20.616], [0.082, 0.078, 22.707], [0.076, 8.052, 22.898], [5.334, 2.481, 24.714], [1.822, 7.731, 24.718], [8.767, 4.462, 20.961], [1.864, 4.178, 21.157], [5.376, 9.697, 20.957], [3.581, 1.332, 24.294], [9.16, 4.266, 17.236], [7.401, 6.998, 19.599], [6.951, 1.755, 19.237], [1.833, 2.481, 24.722], [5.328, 7.728, 24.716], [6.999, 4.258, 18.921], [9.034, 1.483, 20.555], [7.075, 6.581, 24.284], [0.481, 5.705, 15.215], [7.073, 5.327, 22.699], [2.385, 7.3, 18.162], [8.828, 9.169, 23.191], [0.082, 1.33, 24.295], [10.408, 9.69, 18.94], [9.639, 1.665, 17.707], [8.85, 8.303, 19.072], [7.084, 2.802, 22.901], [8.823, 7.731, 24.715], [6.956, 0.254, 15.747], [1.408, 5.637, 17.547], [1.826, 9.169, 23.192], [3.575, 8.052, 22.904], [1.755, 1.266, 19.944], [1.911, 0.852, 16.688], [1.827, 5.289, 24.665], [8.831, 2.482, 24.721], [8.807, 9.362, 20.988], [0.076, 6.583, 24.288], [5.44, 8.057, 19.24], [4.062, 8.492, 13.687], [1.486, 8.485, 16.825], [1.893, 1.021, 14.156], [0.611, 2.988, 15.135], [4.795, 0.354, 16.807], [8.422, 6.347, 15.364], [7.673, 8.677, 14.875], [4.213, 6.855, 17.676], [10.008, 0.088, 15.254], [5.532, 7.586, 15.06], [8.56, 2.081, 15.618], [5.143, 2.793, 16.903], [1.625, 3.02, 17.866], [3.778, 10.332, 14.799], [2.066, 6.535, 20.082], [7.14, 9.524, 18.87], [3.482, 9.127, 18.959], [5.324, 3.96, 21.002], [4.707, 5.226, 15.345]]}, "structure_after_r2SCAN": {"cell_angstrom": [10.5, 10.5, 30.0], "elements": "O Si O O O Si Si Si Si O O Si O O O O Si O O O O O O Si O Si O O O O O Si O O O O Si O O Si O O Si O Si Si O O O Si Si Si Si O Si Si O Si O O O Si Si O O O O O O O O O O Hf O O O Hf Hf Hf O O O Hf O O O O Hf Hf Hf Hf O Hf Hf O O O O O Hf Hf O O O Hf Hf Hf O O O O O O O Hf O O O O O O O Hf O O Hf Hf Hf O O Hf O O O O Hf O O O O O O Hf Y Y O Ac O Ac O Ac O O O Ac O Ac O O O O O Ac", "tags": "10011101111111000001100011010111011110101011100001010001110100000111000122221112212121111111212211222121222122221112111221121212211122112211221211111111111111111111", "positions_angstrom": [[5.808, 9.146, 12.508], [4.524, 10.298, 5.942], [1.972, 4.996, 6.488], [3.106, 0.159, 9.688], [2.246, 2.758, 9.998], [4.506, 2.693, 12.339], [3.104, 3.962, 7.058], [8.039, 5.432, 13.922], [6.272, 9.294, 11.003], [0.986, 8.493, 10.297], [8.027, 6.579, 12.713], [0.976, 8.568, 11.932], [3.42, 1.46, 11.922], [7.497, 2.865, 10.372], [4.598, 0.019, 7.58], [3.506, 0.895, 5.278], [0.924, 6.164, 6.953], [7.426, 4.479, 6.335], [9.435, 8.549, 8.652], [6.728, 4.558, 14.142], [7.467, 8.225, 10.739], [1.912, 10.171, 6.883], [0.801, 6.593, 8.522], [9.848, 1.529, 6.286], [0.968, 7.022, 12.409], [8.04, 6.756, 11.101], [3.828, 8.836, 5.718], [6.684, 0.33, 10.655], [4.62, 3.964, 6.391], [3.976, 3.216, 13.736], [2.504, 5.394, 10.891], [10.442, 7.572, 9.465], [3.237, 8.404, 8.236], [6.055, 2.113, 12.432], [3.338, 6.327, 13.337], [1.344, 4.492, 12.975], [2.414, 1.275, 10.629], [7.57, 10.186, 7.535], [8.681, 1.262, 12.141], [2.565, 8.672, 6.762], [10.051, 9.451, 12.178], [9.697, 3.078, 6.692], [7.218, 1.661, 11.399], [2.172, 9.347, 12.629], [2.099, 5.827, 12.428], [2.15, 1.126, 6.161], [9.974, 0.565, 7.599], [9.91, 5.659, 6.569], [6.497, 2.114, 6.922], [3.143, 4.134, 10.096], [7.138, 0.727, 6.351], [9.837, 0.35, 11.34], [8.919, 4.444, 7.041], [8.658, 4.427, 8.659], [4.135, 9.626, 8.864], [7.333, 4.255, 9.569], [5.177, 8.958, 9.854], [0.301, 4.438, 14.219], [6.092, 4.233, 8.537], [0.868, 0.972, 11.224], [2.488, 2.455, 7.057], [8.942, 10.105, 8.417], [6.124, 3.7, 6.994], [1.508, 7.546, 6.279], [8.492, 1.073, 5.506], [7.156, 5.53, 10.53], [9.136, 0.222, 9.903], [9.517, 6.687, 10.46], [3.309, 4.565, 8.523], [6.03, 0.002, 5.406], [0.724, 1.404, 5.429], [4.446, 3.668, 10.999], [3.296, 2.969, 22.679], [5.046, 4.086, 22.96], [-0.201, 5.496, 22.478], [5.039, 5.457, 24.429], [9.243, 4.338, 13.622], [6.969, 0.325, 20.273], [6.663, 5.482, 20.374], [6.798, 1.503, 24.07], [6.796, 0.246, 22.488], [-0.219, 3.759, 19.237], [1.545, 0.207, 24.442], [5.06, 3.164, 18.737], [6.793, 8.22, 22.671], [4.867, 6.636, 20.49], [8.87, 8.248, 16.866], [3.401, 4.324, 18.709], [9.757, 6.111, 16.757], [3.094, 10.601, 20.202], [-0.021, 5.391, 20.304], [0.142, 10.183, 16.797], [3.284, 5.497, 22.479], [8.49, 3.022, 18.73], [8.549, 4.085, 22.963], [8.542, 5.46, 24.43], [1.46, 9.586, 20.924], [4.008, 1.468, 19.013], [8.551, 0.207, 24.44], [5.046, 0.208, 24.443], [5.043, 9.338, 22.97], [3.265, 5.397, 20.388], [3.293, 0.245, 22.486], [9.704, 6.702, 18.922], [-0.202, 2.97, 22.681], [3.289, 6.748, 24.064], [1.546, 4.087, 22.967], [-0.104, 0.373, 20.386], [-0.202, 0.247, 22.482], [-0.208, 8.221, 22.674], [5.05, 2.65, 24.49], [1.538, 7.9, 24.494], [8.516, 4.641, 20.806], [1.607, 4.307, 20.924], [5.092, 9.833, 20.735], [3.297, 1.5, 24.07], [8.938, 4.314, 17.003], [7.118, 7.091, 19.342], [6.655, 1.804, 18.936], [1.549, 2.65, 24.497], [5.044, 7.897, 24.492], [6.778, 4.339, 18.722], [8.73, 1.576, 20.307], [6.791, 6.75, 24.059], [0.4, 5.754, 15.091], [6.789, 5.496, 22.474], [2.125, 7.39, 17.97], [8.544, 9.338, 22.966], [-0.202, 1.499, 24.07], [10.14, 9.755, 18.746], [9.406, 1.677, 17.464], [8.569, 8.402, 18.829], [6.8, 2.971, 22.676], [8.539, 7.9, 24.491], [6.922, 0.372, 15.498], [1.149, 5.673, 17.489], [1.542, 9.338, 22.967], [3.291, 8.221, 22.68], [1.448, 1.369, 19.728], [1.712, 0.853, 16.568], [1.543, 5.458, 24.44], [8.547, 2.65, 24.497], [8.507, 9.471, 20.764], [-0.208, 6.752, 24.064], [5.158, 8.138, 19.032], [4.085, 8.507, 13.67], [1.142, 8.471, 16.638], [1.88, 1.04, 14.095], [0.527, 3.034, 14.996], [4.884, 0.476, 16.703], [8.34, 6.364, 15.193], [7.704, 8.755, 14.651], [3.962, 6.926, 17.52], [9.909, 0.112, 14.998], [5.546, 7.605, 14.967], [8.466, 2.185, 15.238], [4.92, 2.978, 16.757], [1.478, 3.048, 17.742], [3.74, 10.3, 14.782], [1.799, 6.692, 19.909], [6.839, 9.624, 18.62], [3.197, 9.217, 18.767], [5.068, 4.087, 20.791], [4.73, 5.22, 15.29]]}, "run_times": ["melt and quench of 2 cells with the learned potential PET-MAD, 64 runs (164 atoms): 2,298 to 8,428 s each on 4 vCPUs (AMD EPYC, Intel Xeon).", "r²SCAN relaxation, 128 runs (164 atoms): 363 to 3,059 s each on 16 vCPUs (AMD EPYC, Intel Xeon).", "HSE06 single point, 4 runs (164 atoms): 1,008 to 1,417 s each on 16 vCPUs (AMD EPYC, Intel Xeon)."]}